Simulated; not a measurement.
{"formula": "Cd2Sn2As3P", "space_group": "C2", "property": "piezoelectric response", "method": {"name": "r²SCAN+rVV10, from the Berry phases and stresses of strained cells, the Born charges and the vibrations at Γ, at 0 K, with the response to a field in r²SCAN", "program": "dft", "known_error": "In our tests of r²SCAN on three crystals like wurtzite, d₃₃ was 2 to 20% from the measured one, and a soft crystal's coefficients, or those whose electrons' and atoms' parts largely cancel, can be much further off."}, "notes": ["The coefficients are the independent ones of one domain, in Voigt's notation, with x along a and y in the plane of a and b. e is for a held strain, and d for a free crystal.", "The values leave out spin–orbit coupling.", "The remaining notes are on the crystal's structure and ground state.", "The ground state's two gaps alone don't show whether spin–orbit coupling has inverted the bands."], "caution": "Some of these results are doubtful; see the notes after them.", "values": {"largest_longitudinal_e_C_per_m2": null, "largest_longitudinal_d_pC_per_N": null, "largest_shear_d_pC_per_N": null, "size_of_hydrostatic_d_pC_per_N": null, "largest_longitudinal_g_mV_m_per_N": null, "largest_thickness_coupling_k2_percent": null, "largest_shear_thickness_coupling_k2_percent": null, "largest_clamped_film_e31f_C_per_m2": null, "largest_harvesting_figure_GPa": null, "e_C_per_m2": null, "d_pC_per_N": null}, "structure": {"cell": {"a": 13.291, "b": 6.078, "c": 6.043, "beta": 116.79}, "sites": [["Cd", "4c", 0.1204, 0, 0.8606], ["Sn", "4c", 0.1243, 0.4886, 0.3774], ["As", "2a", 0, 0.7381, 0], ["As", "4c", 0.2502, 0.7404, 0.7494], ["P", "2b", 0, 0.2542, 0.5]], "relaxed_in": "r²SCAN+rVV10", "starting_structure": "a calculated one from the Open Quantum Materials Database"}, "ground_state": {"method": "r²SCAN+rVV10", "program": "dft", "energy_above_hull_meV_per_atom": 2, "magnetic_order": "none"}, "notes_on_the_results": {"notes": ["The numbers that follow are only as calculated, and are too unsure to count as results. In r²SCAN+rVV10 the least direct gap is only 0.17 eV, which is too small for us to rely on the response to a field. The response to a field didn't converge with the k-points. The DFT code puts the error of ε∞ at 2.6.", "Piezoelectric stress coefficients, with x along a and y in the plane of a and b: e₁₄ = −0.08, e₁₆ = 0.00, e₂₁ = −0.01, e₂₂ = 0.01, e₂₃ = 0.10, e₂₅ = 0.03, e₃₄ = 0.01 and e₃₆ = 0.06 C/m². Strain coefficients, for a free crystal, as calculated but too unsure to count: d₁₄ = −2.1, d₁₆ = −0.1, d₂₁ = −0.4, d₂₂ = −0.5, d₂₃ = 1.5, d₂₅ = 0.4, d₃₄ = 0.1 and d₃₆ = 1.5 pC/N.", "Elastic constants, with the atoms free and no field: C₁₁ = 94.8, C₁₂ = 48.9, C₁₃ = 35.7, C₂₂ = 84.4, C₂₃ = 49.0, C₃₃ = 95.5, C₄₄ = 35.5, C₅₅ = 23.3, C₆₆ = 37.3, C₁₅ = −9.9, C₂₅ = 0.5, C₃₅ = 9.5 and C₄₆ = 0.3 GPa.", "The longitudinal e is largest in size along (x, y, z) = (0.00, 0.61, 0.79), at +0.05 C/m². Of that, −0.65 comes from the electrons with the atoms held, and +0.70 from the atoms' shifts.", "A plate's most nearly longitudinal thickness vibration has a coupling k² of under 0.1%, however the plate is cut. A shear thickness vibration's k² is up to 0.1%, with the normal along (x, y, z) = (−0.50, 0.70, 0.52). Its motion is along (x, y, z) = (0.78, 0.20, 0.60), with an e of 0.06 C/m² in size and a stiffness at zero field of 33.9 GPa. The static permittivity along that normal is 16.0.", "In a film that its substrate holds in the plane, the transverse coefficient e₃₁,f, which is the charge on its faces for a stretch in the plane, is up to 0.10 C/m² in size, with the film's normal along b. With that normal, e₃₁,f is +0.10 C/m² for a stretch along (x, y, z) = (0.20, 0.00, 0.98), against −0.03 for one across that. Of the +0.10, −0.66 comes from the electrons with the atoms held, and +0.76 from the atoms' shifts. The harvesting figure e₃₁,f²/ε is up to 0.1 GPa, with the normal along b, where the film's relative permittivity is 16.0.", "In size, the largest longitudinal d is 0.5 pC/N, along (x, y, z) = (−0.06, 0.51, 0.86). The largest voltage coefficient g of a plate with electrodes on its faces, which is d over the free crystal's permittivity, both along its normal, is 3.8 mV m/N, along (x, y, z) = (−0.07, 0.51, 0.86). The largest shear coefficient of any cut is 2.2 pC/N in size, with the field along (x, y, z) = (−0.99, 0.00, 0.14), and the shear in the plane normal to the field. The hydrostatic coefficient, which is the polarisation that an equal pressure on all sides gives, is 0.6 pC/N in size. For a field along the polar axis, in whichever sense gives the larger result, the least of the three principal strain coefficients is −0.5 pC/N. That is no further from zero than its error of 0.8 pC/N, so its sign isn't settled.", "The electrons' and the atoms' parts largely cancel, so e and the figures that follow from it are rough.", "The remaining notes are on the crystal's structure and ground state.", "In r²SCAN+rVV10, a gap as narrow as this crystal's is often half the real one, or less."]}, "run_times": {"this_property": ["r²SCAN+rVV10 finite-difference Γ-point phonons with their ground state (8 atoms, 200 k-points): 10 min on 16 vCPUs (AMD EPYC).", "r²SCAN DFPT permittivity and Born charges with their ground state, 2 runs (8 atoms): 68 min (200 k-points) and 2.4 h (720 k-points) on 32 vCPUs (AMD EPYC).", "r²SCAN+rVV10 single point with Berry-phase polarisation, 9 runs (8 atoms, 8×8×8 k-mesh): 70 s to 1.7 min each on 16 vCPUs (AMD EPYC), summing to 12 min.", "Together these used 119 vCPU-hours."]}}